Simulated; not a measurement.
{"formula": "Au7Zn3Ga", "space_group": "C2/m", "property": "Mössbauer parameters", "of": {"nucleus": "197Au"}, "method": {"name": "r²SCAN", "program": "dft", "known_error": "Those of linear gold(I) were 11 to 38% too small, and those of square-planar gold(III) up to 1.9 mm/s off, most of all where the measured one is near zero."}, "notes": ["Spin–orbit coupling is left out, which can move the gradients at and beside Au. In our tests it moved some heavy elements' by next to nothing, and Bi's in Bi₂Se₃ by over half.", "The line was fitted to shifts from −1.47 to +2.45 mm/s, so one outside that range may be further off.", "The remaining notes are on the crystal's structure and ground state.", "The crystal's structure is within 0.1 Å of space group Immm."], "caution": "Some of these results are doubtful; see the notes after them.", "structure": {"cell": {"a": 9.432, "b": 9.703, "c": 4.919, "beta": 120.98}, "sites": [["Au", "2a", 0, 0, 0], ["Au", "4i", 0.3203, 0, 0.8234], ["Au", "8j", 0.1741, 0.2773, 0.6747], ["Zn", "2d", 0, 0.5, 0.5], ["Zn", "4g", 0, 0.2688, 0], ["Ga", "2c", 0, 0, 0.5]], "relaxed_in": "r²SCAN", "starting_structure": "a calculated one from the Alexandria database"}, "values": {"sites": {"Au1": {"isomer_shift_mm_per_s": null, "quadrupole_splitting_mm_per_s": -1.49, "Vzz_1e21_V_per_m2": -12.9, "asymmetry": 0.76, "Vzz_axis": "along c (towards a neighbouring Ga)"}, "Au2": {"isomer_shift_mm_per_s": null, "quadrupole_splitting_mm_per_s": 1.27, "Vzz_1e21_V_per_m2": 11.8, "asymmetry": 0.36, "Vzz_axis": "along c"}, "Au3": {"isomer_shift_mm_per_s": null, "quadrupole_splitting_mm_per_s": 2.2, "Vzz_1e21_V_per_m2": 19.0, "asymmetry": 0.77, "Vzz_axis": "at 57° to its shortest bond (to Zn)"}}}, "ground_state": {"method": "r²SCAN", "program": "dft", "energy_above_hull_meV_per_atom": 87, "magnetic_order": "none"}, "notes_on_the_results": {"notes": ["The parameters are for atoms at rest. Velocities are for the γ ray of 77.3 keV. The splitting has the sign of eQVzz, for the ground level's tabulated quadrupole moment Q of +547 mb (Stone, IAEA, INDC(NDS)-0833, 2021). A site's number counts its element's sites in the structure's order.", "At Au1 the isomer shift comes out as +4.47 mm/s.", "At Au1, a coarser mesh of k-points changes the quadrupole splitting by 0.09 mm/s.", "At Au2 the isomer shift comes out as +1.91 mm/s.", "At Au3 the isomer shift comes out as +1.52 mm/s.", "By Löwdin's projections in the DFT code, Au1's d orbitals hold 9.71 electrons, and dxy + dx²−y² − (dxz + dyz)/2 − dz² is +0.13, with z along the axis of Vzz; Au2's d orbitals hold 9.76 electrons, and dxy + dx²−y² − (dxz + dyz)/2 − dz² is −0.06, with z along the axis of Vzz; Au3's d orbitals hold 9.78 electrons, and dxy + dx²−y² − (dxz + dyz)/2 − dz² is −0.01, with z along the axis of Vzz. These counts move charge from anions to cations, so they compare only between sites with like neighbours, and to about 0.03 electron. A positive imbalance makes Vzz more positive, but uneven p orbitals, which aren't counted, often outweigh it.", "The isomer shift is against a source in Pt, from the density at the nucleus by a straight line that is fitted to the measured shifts of 12 sites. It misses those by nearly a fifth of their range, so the shift isn't given as a value."]}, "run_times": {"this_property": ["r²SCAN single point with electric field gradients (11 atoms, 1,152 k-points): 30 s on 16 vCPUs (Intel Xeon).", "r²SCAN single point with electric field gradients on a coarser k-mesh as a check (11 atoms, 486 k-points): 24 s on 4 vCPUs (AMD EPYC).", "r²SCAN single point (11 atoms, 486 k-points): 47 s on 16 vCPUs (Intel Xeon).", "Together these used 22 vCPU-minutes."]}}